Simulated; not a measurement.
{"formula": "Y2Ir4Ga3Sn", "space_group": "P-4m2", "property": "Bader charges", "method": {"name": "r²SCAN, with Bader's analysis of the density", "program": "our DFT code", "known_error": "In our tests on over 100 crystals, our DFT code's and VASP's mean charges of an element differed by 0.01 e in the median, and by about 0.3 e at most, in perchlorates, where our DFT code's match a calculation with all the electrons."}, "notes": ["Sites are numbered by element in the order of the structure's list, and are given only where an element's atoms differ by 0.05 e or more.", "A Bader charge is not an oxidation state: in a salt it's usually smaller, and in an alloy it also counts how the atoms share the space.", "Our own script averages the atoms' charges, and gives any maximum of the density on a bond between two like atoms of a non-metal or metalloid to those atoms.", "Electrons between the atoms, as in an electride, count as an atom's unless the density has a maximum there.", "The values leave out spin–orbit coupling."], "structure": {"cell": {"a": 4.248, "c": 10.373}, "sites": [["Y", "2g", 0, 0.5, 0.2246], ["Ir", "1a", 0, 0, 0], ["Ir", "1b", 0.5, 0.5, 0], ["Ir", "2g", 0, 0.5, 0.6423], ["Ga", "1c", 0.5, 0.5, 0.5], ["Ga", "2g", 0, 0.5, 0.8765], ["Sn", "1d", 0, 0, 0.5]], "relaxed_in": "r²SCAN", "starting_structure": "a calculated one from the Alexandria database"}, "values": {"mean_charges_e": {"Y": 1.87, "Ir": -1.41, "Ga": 0.42, "Sn": 0.64}, "charges_of_unlike_sites_e": {"Ir1": -1.16, "Ir2": -1.16, "Ir3": -1.66, "Ga1": 0.49, "Ga2": 0.39}, "mean_basin_volumes_Å3": {"Y": 15.5, "Ir": 24.4, "Ga": 13.5, "Sn": 18.2}}, "ground_state": {"method": "r²SCAN", "program": "our DFT code", "energy_above_hull_meV_per_atom": 36, "magnetic_order": "none"}, "run_times": {"this_property": ["Our DFT code, r²SCAN single point with Bader charges (10 atoms, 486 k-points): 46 s on 4 vCPUs (AMD EPYC)."]}}